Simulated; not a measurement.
{"step": "Hf(NH)I2* → Hf(NH)I* + I*", "face": "HfN(100)", "about": "Part of a network of reactions for the thermal atomic layer deposition of HfN on itself. The slab was cut from the crystal at rev-vdW-DF2's lattice (a = 4.529 Å), and is 6.9 Å thick, with its lowest 50% of atoms held and Hf and N outermost. In rev-vdW-DF2 it had the lowest surface energy of 6 endings with the film's own formula, of 6 low-index faces that aren't polar, each in its smallest cell. In rev-vdW-DF2's tests of this slab with Cl, CO and an adatom, a finer k-mesh than the energies' moved an energy of adsorption by up to 0.02 eV (1.1%), a wider cell (where the site was the same) by 0.01 eV (0.6%), and more held layers by 0.07 eV (3.0%), where the percentages are of those energies' mean size. Its low work function can bring the program's warning of density in the vacuum, but 7.5 Å more vacuum moved the energies of NH₃, NH₂ and Br by at most 0.001 eV (0.1% of their binding). Vibrations are taken on a rigid slab, so by the reduced mass the stretch of a bond to one of its N, other than H's, can be a quarter or more too low.", "method": "Plane-wave PAW DFT in our DFT code. rev-vdW-DF2 made the structures and vibrations, from starts that learned potentials proposed, and r²SCAN+rVV10, optB88-vdW and RPBE are single points on those structures. optB88-vdW is close kin to rev-vdW-DF2, so their agreement shows little, and RPBE has no dispersion, so it binds large fragments too weakly. A star marks what is adsorbed. Each fragment is alone in its cell on a clean face, where a film that grows is crowded and rough. Energies are electronic, with no zero-point energy unless they say so. The slab is Hf40N40, with its lowest 40 atoms held, in a cell of 1.03 nm² by 22.5 Å, with a dipole correction. Its k-mesh is 2×2 shifted for structures and 3×3 for energies, which are extrapolated from a Gaussian smearing of 0.2 eV. Each energy had a search for lower electronic states. rev-vdW-DF2's also tested for a magnet, and the other methods have spin only where it found one. Wavenumbers are with the slab held still, so by the reduced mass the stretch of a bond to one of its atoms is too low, by up to about half where that atom is much the lighter. Reactants and products are each at their lowest found, and apart, from runs that aren't among those timed here. Atoms count as bonded within 1.22 times the sum of their covalent radii plus 0.1 Å, and hollows of different stacking aren't told apart.", "search": "The learned potential PET-MAD began 18 scans and 40 guesses with the bonds half made, and refined the lowest, which it also tried at 24 other places. Another learned potential climbed from 32 copies of the lowest tops. DFT tried 3 of the lowest paths, and a lower one may exist. Moves between sites and conformers are taken to be faster than the step. One calculator jumped between all these structures, which is the likely cause of any warning on its trajectory's energy.", "known_errors": ["Against 15 barriers of small molecules on Ru, Rh, Ir and NiAl, derived from measurements (three are those of functionals that match molecular beams, one of them RPBE), the mean absolute error was 0.41 eV (46% of the mean size) in rev-vdW-DF2, 0.50 (55%) in r²SCAN+rVV10, 0.35 (39%) in optB88-vdW and 0.16 (18%) in RPBE. On average rev-vdW-DF2 put the 7 from the gas 0.56 eV (77%) too low, the 5 splittings on the surface 0.29 eV (31%) too low and the 3 recombinations 0.28 eV (22%) too high. In rev-vdW-DF2, 29 differences between them of over 0.2 eV (0.87 on average) were 58% off, and 86% had the right sign. So rev-vdW-DF2 missed our pass mark (0.2 eV and 25%, with differences under 50% off and 85% right in sign). RPBE met it. Trends between faces are barely tested. No measured case had a halogen, a precursor or a large ligand, or was on Mo or a silicide.", "In all 26 whole reactions that were checked against tabulated enthalpies (of metal halides, carbonyls and RuO₄), all four methods put the way from the gaseous precursor to the film too far uphill, by a mean 1.6 to 1.9 eV a molecule (47% to 57% of the mean size). Their spread doesn't show this error, and how it's shared among the steps is unknown.", "A random 162 steps were searched again on PET-MAD alone, about three times as hard and from another seed. In rev-vdW-DF2 its top was over 0.1 eV lower (about 14% of a typical barrier) in 24, and that much higher in 11. Only 10 of the lower ones were converged saddles that lead to the products, and those were at most 0.5 eV lower.", "As a test of the program alone, VASP made r²SCAN+rVV10 single points on the same structures for 1099 steps of smaller fragments without spin. Its barriers differed from our DFT code's by a mean 0.004 eV (0.6% of their mean size), and by at most 0.03."], "outcome": "The top is a saddle that was converged on DFT's forces, with a negative curvature along its mode. DFT relaxations from its two sides gave the structures before and after it. Those could stop at 0.05 eV/Å, so either may be a shelf and no true minimum.", "top_above_the_reactants_eV": {"rev-vdW-DF2": 0.27, "r²SCAN+rVV10": 0.34, "optB88-vdW": 0.23, "RPBE": 0.31, "range": "0.11 eV, 38% of their mean size (0.11 eV without RPBE)"}, "reaction_energy_eV": {"rev-vdW-DF2": -0.03, "r²SCAN+rVV10": -0.04, "optB88-vdW": -0.09, "RPBE": -0.21, "range": "0.18 eV, of values near zero (0.06 eV without RPBE)", "signs": "too near zero to tell"}, "rates": {"about": "By transition-state theory, at kT/h over the highest in free energy of the top and the two sides, with no tunnelling, diffusion or count of equivalent paths. Where two fragments meet, a constant is per site, and is to be multiplied by both coverages. The adsorbate's atoms vibrate harmonically on a rigid slab, with imaginary modes and those under 50 cm⁻¹ raised to that, which understates the entropy of what is loosely bound.", "°C": [200, 300, 400], "forward": {"rev-vdW-DF2_zero_point_change_to_the_top_eV": -0.01, "rev-vdW-DF2_prefactor_over_the_top_at_300_°C_per_s": "2.6e+12", "log10_rate_constant_per_s": {"rev-vdW-DF2": [9.6, 10.1, 10.5], "r²SCAN+rVV10": [8.8, 9.5, 9.9], "optB88-vdW": [10.0, 10.5, 10.8], "RPBE": [9.2, 9.8, 10.2], "range": [1.2, 1.0, 0.9], "range_without_RPBE": [1.2, 1.0, 0.9]}}, "backward": {"rev-vdW-DF2_zero_point_change_to_the_top_eV": 0.0, "rev-vdW-DF2_prefactor_over_the_top_at_300_°C_per_s": "1.6e+12", "log10_rate_constant_per_s": {"rev-vdW-DF2": [9.0, 9.6, 10.0], "r²SCAN+rVV10": [8.1, 8.8, 9.3], "optB88-vdW": [8.8, 9.4, 9.8], "RPBE": [6.7, 7.7, 8.3], "range": [2.3, 1.9, 1.7], "range_without_RPBE": [0.9, 0.8, 0.7]}}}, "in_rev-vdW-DF2": {"apart": {"Hf(NH)I2*": "Hf to 4 Hf and 1 N; I to 1 Hf (×2); N to 1 Hf", "Hf(NH)I*": "Hf to 4 Hf and 1 N; I to 1 Hf; N to 1 Hf", "I*": "I to 1 Hf"}, "along_the_path": {"before": {"eV_against_the_top_on_the_structures_mesh": -0.2, "parting_Hf1–I3_Å": 2.96, "bonded": "Hf to 4 Hf and 1 N; I to 1 Hf (×2); N to 1 Hf"}, "top": {"eV_against_the_top_on_the_structures_mesh": 0.0, "parting_Hf1–I3_Å": 3.6, "bonded": "Hf to 4 Hf and 1 N; I to 1 Hf; I to 2 Hf; N to 1 Hf"}, "after": {"eV_against_the_top_on_the_structures_mesh": -0.04, "parting_Hf1–I3_Å": 4.18, "bonded": "Hf to 4 Hf and 1 N; I to 1 Hf; I to 2 Hf; N to 1 Hf"}}, "at_the_top": {"bonds_to_the_slab_Å": {"Hf1–N(s)": [2.08], "Hf1–Hf(s)": [3.03, 3.09, 3.23, 3.26], "I2–Hf(s)": [3.06], "I3–Hf(s)": [3.02, 3.35], "N4–Hf(s)": [2.12]}, "own_bonds_Å": {"Hf1–I2": 2.89, "Hf1–N4": 1.98, "N4–H5": 1.02}, "bader_charge_e": -0.96, "bader_charges_e": {"Hf1": 1.41, "I2": -0.65, "I3": -0.64, "N4": -1.45, "H5": 0.36}, "work_function_eV": {"clean": 2.87, "with_it": 3.82}, "d_band_centre_of_the_bonded_atoms_when_clean_eV": 1.44, "largest_move_of_a_slab_atom_Å": 0.24, "wavenumbers_cm-1": "27i 31 49 60 61 81 100 132 168 177 398 432 575 640 3437", "structure_Å": "Hf1 0.00 0.00 2.10; I2 2.53 -1.06 3.01; I3 0.96 3.41 2.73; N4 -1.75 0.91 2.17; H5 -2.35 1.34 2.88; Hf(s) -0.90 -2.07 -0.01; Hf(s) 1.19 2.17 -0.02; Hf(s) -1.97 1.10 0.08; Hf(s) 2.22 -0.97 -0.03; N(s) 0.12 0.07 0.03; Hf(s) 0.15 5.09 -0.06"}}, "run_times": ["a search for a fragment's poses with the learned potential PET-MAD (85 atoms): 386 s on 16 vCPUs (AMD EPYC).", "a search for a step's saddles with the learned potential PET-MAD (85 atoms): 389 s on 16 vCPUs (Intel Xeon).", "rev-vdW-DF2 search for a saddle and its ends in our DFT code, with the learned potential PET-MAD choosing the steps, 2 runs (85 atoms): 637 to 1,431 s each on 16 vCPUs (AMD EPYC, Intel Xeon).", "rev-vdW-DF2 relaxation of a slab in our DFT code (80 atoms): 41 s on 16 vCPUs (AMD EPYC).", "rev-vdW-DF2 single point on a slab in our DFT code, with a search for lower electronic states, 3 runs (80 to 85 atoms): 29 to 618 s each on 16 vCPUs (AMD EPYC, Intel Xeon).", "r²SCAN+rVV10 single point on a slab in our DFT code, with a search for lower electronic states, 2 runs (80 to 85 atoms): 373 to 399 s each on 16 vCPUs (Intel Xeon).", "optB88-vdW single point on a slab in our DFT code, with a search for lower electronic states, 2 runs (80 to 85 atoms): 164 to 189 s each on 16 vCPUs (Intel Xeon).", "RPBE single point on a slab in our DFT code, with a search for lower electronic states, 2 runs (80 to 85 atoms): 51 to 115 s each on 16 vCPUs (AMD EPYC, Intel Xeon).", "searches for saddles and their ends with a learned potential, and not DFT (85 atoms): 33 s on one shared H100.", "rev-vdW-DF2 force constants of an adsorbate by finite differences in our DFT code (85 atoms): 1,287 s on 16 vCPUs (Intel Xeon)."]}